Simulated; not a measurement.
{"formula": "BiSe2", "space_group": "C2/m", "property": "one free layer's structure and bands, and the energy to peel it off the crystal", "method": {"name": "r²SCAN+rVV10, with HSE06 for the gap that is marked so", "program": "dft", "known_error": "In our tests its exfoliation energies lay within the wide scatter of measurements for three crystals and 35% under the one measurement for a fourth, the gaps of 11 monolayers were on average a fifth narrower than tunnelling spectra give on a substrate (which itself narrows them), and the ionisation energies of three dichalcogenides were within 0.15 eV of the usual values on a substrate, so that with the narrow gaps their affinities came out 0.4 to 0.6 eV too large, while wide-gap BN's ionisation energy was 1.5 eV too small. Those tests were all without HSE06."}, "notes": ["Here k is in the reciprocal vectors of the layer's cell.", "The layer's other figures leave out spin–orbit coupling.", "The shortest contact between the crystal's layers is Se–Se.", "The layer was relaxed with about 14 Å of vacuum between its images, keeping its symmetry, and wasn't tested for distortions or unstable vibrations. Its cell is converged to about 0.3% by its stress, with any steps made between relaxations in fixed cells.", "The space group and the ground state are the bulk crystal's, as are the sizes of the errors in the later notes, though their warnings about the method hold for the layer too.", "The remaining notes are on the crystal's structure and ground state.", "Without spin–orbit coupling, the gap in r²SCAN+rVV10 of a compound of Pb, Bi or Po can be far wider than the real one, as it is in PbTe and Bi₂Te₃.", "With spin–orbit coupling a gap in r²SCAN+rVV10 is usually too narrow, so it needn't be nearer the real one than the gap without."], "caution": "Some of these results are doubtful; see the notes after them.", "values": {"exfoliation_energy_meV_per_Å2": 17.7, "exfoliation_energy_meV_per_atom": 96, "layer_band_gap_eV": 1.47, "layer_gap_is_direct": false, "layer_least_direct_gap_eV": 1.64, "layer_valence_top_at": "Γ", "layer_conduction_bottom_at": "k = (0, 0.5)", "layer_band_gap_hse06_eV": 1.8, "layer_band_gap_with_spin_orbit_eV": 1.06, "layer_ionisation_energy_eV": 5.62, "layer_electron_affinity_eV": 4.16, "layer_magnetic_order": "none", "layer_thickness_between_outermost_nuclei_Å": 3.35, "layer_strain_when_freed_percent": {"least": -0.1, "greatest": 0.2}, "layer_spacing_in_the_crystal_Å": 5.58, "shortest_contact_between_layers_Å": 3.19}, "structure": {"free_layer": {"layer_group_in_its_standard_setting": "c2/m11", "cell": {"a": 4.193, "b": 8.027, "gamma": 105.14}, "columns": ["element", "x", "y", "height_Å"], "atoms": [["Bi", 0.644, 0.2879, -0.415], ["Bi", 0.356, 0.7121, 0.415], ["Se", 0.2482, 0.4963, -1.676], ["Se", 0.9569, 0.9139, -0.987], ["Se", 0.0431, 0.0861, 0.987], ["Se", 0.7518, 0.5037, 1.676]], "relaxed_in": "r²SCAN+rVV10"}, "bulk_crystal": {"cell": {"a": 15.472, "b": 4.196, "c": 5.863, "beta": 107.83}, "sites": [["Bi", "4i", 0.1324, 0, 0.4329], ["Se", "4i", 0.292, 0, 0.7922], ["Se", "4i", 0.4396, 0, 0.3109]], "relaxed_in": "r²SCAN+rVV10", "starting_structure": "a calculated one from the Alexandria database"}}, "ground_state": {"method": "r²SCAN+rVV10", "program": "dft", "energy_above_hull_meV_per_atom": 62, "magnetic_order": "none"}, "notes_on_the_results": {"notes": ["Where the edges lie is less sure than the gap, since other valleys may come close.", "In HSE06, by the DFT code, at the same positions and without spin–orbit coupling, the layer's gap is 1.80 eV, indirect by 0.22 eV. The crystal's gap in HSE06 is 1.41 eV.", "In the DFT code's r²SCAN+rVV10, the layer's gap is 1.06 eV with spin–orbit coupling and 1.47 eV without.", "The remaining notes are on the crystal's structure and ground state.", "The crystal's relaxation began in space group P-1 with 6 atoms in the primitive cell, and ended within 0.03 Å of the higher symmetry of space group C2/m.", "Another structure of this formula, one from the Materials Project in space group C2/m too but with its atoms arranged differently, lies 47 meV per atom below the crystal."]}, "run_times": {"this_property": ["r²SCAN+rVV10 single point, 14 runs (6 atoms): from 9 s (18 k-points, cell with vacuum) to 13 s (15 k-points, cell with vacuum) on 4 vCPUs (AMD EPYC), summing to 2.7 min.", "r²SCAN+rVV10 relaxation in a fixed cell, 4 runs (6 atoms, 18 k-points, cell with vacuum): from 16 s (4 steps) to 27 s (6 steps) on 4 vCPUs (AMD EPYC), summing to 82 s.", "r²SCAN+rVV10 single point with band energies, 2 runs (6 atoms, 18 k-points, bands at 64 k-points, cell with vacuum): 12 to 32 s each on 16 vCPUs (AMD EPYC).", "r²SCAN+rVV10 single point with band energies, 2 runs (6 atoms, 18 k-points, bands at 28 k-points, cell with vacuum): 20 to 21 s each on 4 vCPUs (AMD EPYC).", "HSE06 single point with band energies (6 atoms, 24 k-points, bands at 4 k-points, cell with vacuum): 23 s on 32 vCPUs (AMD EPYC).", "HSE06 single point with band energies (6 atoms, 84 k-points, bands at 6 k-points): 21 s on 16 vCPUs (AMD EPYC).", "r²SCAN+rVV10+SOC single point with band energies, 2 runs (6 atoms, 15 k-points, cell with vacuum): 20 s (with a search for the band edges over many further k-points) and 21 s (bands at 11 k-points) on 16 vCPUs (AMD EPYC).", "Together these used 59 vCPU-minutes."]}}